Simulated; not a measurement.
{"formula": "Fe3Ge", "space_group": "Fm-3m", "property": "thermal expansion", "method": {"name": "harmonic phonons by finite displacements in r²SCAN", "program": "Our DFT code for the forces and phonopy 4.13 for the interpolation, with our own scripts for the force constants and sums", "known_error": "In our tests of r²SCAN, 11 of 136 crystals with a measured structure had an imaginary mode, and in 7 crystals whose lowest mode was at 20i to 73i cm⁻¹, VASP's lay within 9 cm⁻¹ of it."}, "notes": ["The electrons are smeared by 0.15 eV, which weakens any anomaly that comes from the Fermi surface.", "The k-points can move a metal's low modes far: in our tests a denser mesh raised one by half in one metal, and made a large imaginary one real in another.", "Wavevectors q are in the reciprocal axes of the conventional cell.", "The remaining notes are on the crystal's structure and ground state.", "A real form can lie above another if it is made at high pressure or temperature. DFT can also misrank two forms, as r²SCAN puts rutile above anatase, and hcp Co above bcc.", "r²SCAN puts the magnetic metals Cr, Fe and Co too low in energy beside many of their compounds, so one that has been made can seem unstable, most of all where that element is among its competing phases.", "r²SCAN can give a metal moments that are too large, or that the real one lacks, and can choose the wrong order."], "structure": {"cell": {"a": 5.753}, "sites": [["Fe", "4a", 0, 0, 0], ["Fe", "8c", 0.25, 0.25, 0.25], ["Ge", "4b", 0.5, 0.5, 0.5]], "relaxed_in": "r²SCAN", "starting_structure": "a calculated one from the Materials Project"}, "values": {"mean_linear_expansion_at_300_K_1e-6_per_K": null}, "ground_state": {"method": "r²SCAN", "program": "our DFT code", "energy_above_hull_meV_per_atom": 65, "magnetic_order": "ferromagnetic"}, "notes_on_the_results": {"notes": ["No expansion was calculated, since the quasi-harmonic approximation needs every phonon to be real.", "There are imaginary modes at 1 of the 4 wavevectors that were calculated. The lowest calculated mode is 34i cm⁻¹ at q = (1/3, 1/3, 0). It has 66% of its kinetic energy on Fe and 34% on Ge, and moves the atoms mostly across the wavevector. So in r²SCAN the crystal would distort at 0 K, but that functional can invent such a mode in a magnetic metal. In our test it gave a stable ferromagnet (hcp Co) a mode of about 250i cm⁻¹ in two codes, where PBEsol has a real one at 266 cm⁻¹.", "The remaining notes are on the crystal's structure and ground state.", "The crystal lies 65 meV per atom above another structure of this formula, one from the Materials Project in space group Pm-3m."]}, "run_times": {"this_property": ["Our DFT code, r²SCAN single point (4 atoms, 14×14×14 k-mesh, spin-polarised): 9 s on 4 vCPUs (AMD EPYC).", "Our DFT code, r²SCAN single point, 9 runs (spin-polarised): from 28 s (4 atoms, 14×14×14 k-mesh) to 7.0 min (24 atoms, 480 k-points) on 16 vCPUs (AMD EPYC), summing to 19 min.", "phonopy, phonon spectrum and thermal properties from given force constants (4 atoms): 2 s on 4 vCPUs (AMD EPYC).", "phonopy, phonon density of states from given force constants (4 atoms): 2 s on 4 vCPUs (Intel Xeon).", "Together these used 5.0 vCPU-hours."]}}